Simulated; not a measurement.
{"formula": "NiP3O9", "space_group": "Pbcm", "property": "electric field gradients and quadrupole couplings", "method": {"name": "r²SCAN+U (U = 2.4 eV on Ni)", "program": "our DFT code", "known_error": "In our tests on 74 crystals, none a known magnet or with a U, 83 quadrupole couplings lay typically 10% from the measured ones, but small ones can be far off, and in four salts with nearly degenerate d orbitals Fe's Mössbauer splittings were mostly 1.6 to 3 times too large."}, "notes": ["The gradients are for atoms at rest. Vzz is the tensor's principal value of largest size. A coupling is the size of eQVzz/h, for the isotope's tabulated quadrupole moment Q (Stone, IAEA, INDC(NDS)-0833, 2021). A site's number counts its element's sites in the structure's order.", "The gradient at Ni is less sure than the known error says. In our repeats of gradients over 0.3 × 10²¹ V/m² that passed our other checks, our DFT code's and VASP's sizes differed by over a quarter at 17 of 48 sites of Ni and 12 of 44 of Ir, against 4% of all others.", "The gradients are those of the magnetic state, whose order, uneven filling of the orbitals or slight distortion can give a site a gradient or an asymmetry that the structure's symmetry forbids. Where it makes a site's atoms differ, the largest is given. An NQR line leaves out the hyperfine field of that order, which would split it.", "The remaining notes are on the crystal's structure and ground state.", "In our tests on oxides, the gap in r²SCAN with a U missed measured ones by 0.5 eV on average, and was about as often too wide as too narrow.", "r²SCAN+U can choose the wrong magnetic order, or give one to a crystal that really has none."], "caution": "The crystal's structure or ground state is in some doubt; see the notes after the results.", "structure": {"cell": {"a": 4.932, "b": 11.71, "c": 12.825}, "sites": [["Ni", "4a", 0, 0, 0], ["P", "4c", 0.2241, 0.25, 0], ["P", "8e", 0.5089, 0.5832, 0.1334], ["O", "4d", 0.3936, 0.1004, 0.25], ["O", "8e", 0.0662, 0.152, 0.5437], ["O", "8e", 0.2142, 0.5605, 0.1283], ["O", "8e", 0.3113, 0.5053, 0.5829], ["O", "8e", 0.4242, 0.2073, 0.0884]], "relaxed_in": "r²SCAN+U (U = 2.4 eV on Ni)", "starting_structure": "a calculated one from the Alexandria database"}, "values": {"sites": {"Ni": {"Vzz_1e21_V_per_m2": -8.1, "asymmetry": 0.59, "isotope": "61Ni", "quadrupole_coupling_size_MHz": 31.7, "highest_NQR_line_MHz": 16.7}, "P1": {"Vzz_1e21_V_per_m2": -6.71, "asymmetry": 0.49}, "P2": {"Vzz_1e21_V_per_m2": -6.87, "asymmetry": 0.44}, "O1": {"Vzz_1e21_V_per_m2": 14.6, "asymmetry": 0.25, "Vzz_axis": "along c", "isotope": "17O", "quadrupole_coupling_size_MHz": 9.04, "highest_NQR_line_MHz": 2.68}, "O2": {"Vzz_1e21_V_per_m2": 10.8, "asymmetry": 0.51, "Vzz_axis": "at 22° to its shortest bond (to P)", "isotope": "17O", "quadrupole_coupling_size_MHz": 6.71, "highest_NQR_line_MHz": 1.92}, "O3": {"Vzz_1e21_V_per_m2": 8.54, "asymmetry": 0.24, "Vzz_axis": "towards a neighbouring P", "isotope": "17O", "quadrupole_coupling_size_MHz": 5.29, "highest_NQR_line_MHz": 1.57}, "O4": {"Vzz_1e21_V_per_m2": 11.8, "asymmetry": 0.67, "Vzz_axis": "at 25° to its shortest bond (to P)", "isotope": "17O", "quadrupole_coupling_size_MHz": 7.28, "highest_NQR_line_MHz": 2.03}, "O5": {"Vzz_1e21_V_per_m2": 13.6, "asymmetry": 0.33, "Vzz_axis": "at 24° to its shortest bond (to P)", "isotope": "17O", "quadrupole_coupling_size_MHz": 8.44, "highest_NQR_line_MHz": 2.48}}}, "ground_state": {"method": "r²SCAN+U", "program": "our DFT code", "energy_above_hull_meV_per_atom": 56, "magnetic_order": "antiferromagnetic"}, "notes_on_the_results": {"notes": ["By Löwdin's projections, O1's p orbital along the axis of Vzz holds 1.48 electrons, and the two across it 1.81 each on average; O4's p orbital along the axis of Vzz holds 1.51 electrons, and the two across it 1.77 each on average; O5's p orbital along the axis of Vzz holds 1.48 electrons, and the two across it 1.80 each on average. These counts move charge from anions to cations, so they compare only between sites with like neighbours, and to about 0.03 electron. In our tests such counts followed large changes of a gradient, but not always those of about 10%.", "The remaining notes are on the crystal's structure and ground state.", "The electrons with a U may settle in several states, and this is the lowest that a search found in this cell."]}, "run_times": {"this_property": ["Our DFT code, r²SCAN+U single point with electric field gradients (104 atoms, 36 k-points, spin-polarised): 3.8 min on 16 vCPUs (AMD EPYC).", "Our DFT code, r²SCAN+U single point (104 atoms, 36 k-points, spin-polarised): 4.9 min on 16 vCPUs (AMD EPYC).", "Together these used 2.3 vCPU-hours."]}}